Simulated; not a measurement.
{"material": "amorphous SiO₂/largely crystalline HfO₂ with an oxide layer of 50% Ca and 50% Ta", "family": "dipole layers between amorphous silica and largely crystalline hafnia", "design": {"dopant": "Ta", "codopant": "Ca", "share": 50}, "added_cations_1e14_per_cm2": {"Ca": 3.63, "Ta": 3.63}, "method": "Learned potentials made this structure. NEP89 quenched the two films, and PET-MAD relaxed them, and then, with every mass set to 25 u, melted the middle of the stack at 5000 K, held it at 3200 K for 4.5 ps, cooled it to 1400 K in 9 ps and then to 100 K, and relaxed it. r²SCAN at 500 eV (PAW, Γ point, dipole correction) then relaxed it for up to 12 steps, towards 0.12 eV/Å. Atoms tagged 0 stayed where the potentials put them, and those tagged 2 moved as one body. The undoped stacks' and crystalline oxides' values were calculated beforehand in the DFT code, with the same PAW files. A threshold shift is the vacuum step of a blank, which is the same stack with a layer of HfO₂, less this stack's.", "check_against_measurements": "This method missed its check: for six elements, differences between mean shifts were 0.32 V off, where 0.25 was allowed and predicting no change gives 0.44. That supports a large change's direction, and not its size. The other quantities are unchecked. No measured shift was compared for Ca.", "limits": "There is no silicon channel, gate metal or fixed charge, and the layer was put at the interface by hand. The potentials have no explicit long-range electrostatics. PET-MAD's energies favour large dipoles more than r²SCAN's do, so it probably exaggerates differences between layers. The slab's free faces can set its gap. The melt's height is fixed by an assumed volume for each oxide, which the added thickness mostly repeats.", "note": "This is one small glass. Its step scatters from glass to glass by 0.6 to 1.2 V, depending on the layer, so only the mean of many is a prediction. A state's shares are as the DFT code divides it among the atoms, and another division would give other shares.", "zero_of_the_shifts": "The blank only adds HfO₂ to HfO₂, which should shift nothing, yet its vacuum step lies 0.26 ± 0.05 V from that of the stack with no layer, for an unknown cause. So the zero of these shifts is unsure by about that much, and those from the blank were mostly more negative than the measured ones.", "threshold_shift_of_all_cells_V": {"mean": -0.554, "standard_error": 0.076, "cells": 128, "mean_from_the_stack_with_no_layer": -0.289}, "r2SCAN": {"vacuum_step_hafnia_less_silica_eV": -1.106, "slab_gap_eV": 3.912, "highest_filled_state_shares": {"O": 0.95, "Si": 0.0, "Hf": 0.04, "Ta": 0.0, "Ca": 0.0}, "lowest_empty_state_shares": {"O": 0.34, "Si": 0.01, "Hf": 0.05, "Ta": 0.59, "Ca": 0.01}, "threshold_shift_V": -0.233, "largest_force_left_eV_per_angstrom": 0.109, "dopants": {"Ca": {"effective_coordination_number": 5.71, "oxygen_bond_angstrom": 2.37, "share_of_its_oxygens_on_Si": 0.37, "share_of_its_oxygens_on_Hf": 0.53}, "Ta": {"effective_coordination_number": 5.06, "oxygen_bond_angstrom": 1.949, "share_of_its_oxygens_on_Si": 0.26, "share_of_its_oxygens_on_Hf": 0.53}}, "Si_O_Si_bridges": 43, "oxygens_on_one_Si": 10, "O_O_bonds": 0}, "structure_from_the_learned_potentials": {"cell_angstrom": [10.5, 10.5, 29.0], "elements": "O Si O O O O Si O O O Si O O O Si O O Si O Si O Si O O O Si O Si Si O Si Si O O O O Si O O O O O Si O O O O O Si Si Si Si O O O O O O O O Si O O Si Si Si O O Si O Si O Hf O O O Hf Hf Hf O O O Hf Hf O O O Hf Hf O O Hf O O O O Hf O O Hf Hf Hf O O O O O O Hf O Hf O O O O O Hf O Hf Hf O Hf O Hf O O O O O O Hf O Hf O O O O O Hf Hf O O O O O Ta O Ta O O Ca O O O O O O O O Ca Ca Ta O O Ca Ta", "tags": "1010111101100101101110101000101111011100001000010010101001000001011011002222222111221221121211111221122211222111212121212121212122112212121112111111111111111111111111", "positions_angstrom": [[7.081, 2.482, 13.44], [9.276, 6.598, 8.753], [1.013, 10.006, 9.531], [2.996, 5.014, 5.036], [7.768, 2.981, 10.776], [6.628, 2.536, 16.611], [0.7, 5.922, 12.293], [6.86, 0.853, 11.268], [1.563, 6.036, 6.767], [8.686, 6.445, 10.258], [10.26, 10.161, 10.565], [9.256, 2.443, 7.321], [2.486, 1.594, 8.761], [8.313, 7.257, 12.819], [8.118, 1.306, 7.21], [2.132, 6.334, 12.9], [5.196, 2.98, 11.476], [5.619, 5.34, 8.307], [2.938, 0.494, 11.137], [2.514, 0.193, 9.604], [10.236, 5.37, 13.494], [3.418, 9.474, 7.29], [1.969, 1.425, 13.58], [8.483, 7.932, 8.235], [1.93, 9.453, 15.356], [4.455, 5.193, 5.739], [5.246, 6.572, 5.377], [1.819, 4.564, 6.104], [4.189, 7.193, 15.88], [4.248, 5.209, 7.397], [1.74, 1.142, 12.036], [1.39, 3.664, 10.129], [1.171, 2.381, 11.128], [0.766, 4.859, 11.053], [0.328, 7.123, 8.7], [4.287, 5.174, 12.268], [3.488, 5.755, 13.532], [3.014, 3.971, 10.151], [0.644, 3.569, 8.608], [4.739, 2.2, 7.453], [10.146, 8.079, 6.326], [4.772, 8.794, 6.715], [9.101, 7.513, 11.424], [6.522, 4.073, 7.788], [7.016, 1.912, 6.176], [3.622, 9.763, 8.893], [6.17, 6.789, 7.835], [9.406, 0.938, 10.087], [5.922, 2.996, 6.697], [5.887, 7.631, 6.462], [7.889, 1.463, 10.121], [8.675, 8.676, 6.809], [0.558, 10.453, 11.961], [8.685, 10.321, 6.858], [2.972, 4.58, 14.579], [0.257, 4.085, 6.001], [2.465, 3.141, 6.625], [9.124, 9.037, 10.841], [2.119, 8.528, 7.143], [7.323, 1.287, 8.624], [10.026, 3.853, 7.454], [3.101, 0.407, 6.557], [5.366, 3.873, 5.437], [4.419, 4.308, 10.919], [0.922, 7.451, 7.206], [6.653, 2.392, 11.863], [10.466, 7.973, 14.364], [9.201, 5.213, 7.854], [8.404, 1.939, 14.265], [5.318, 5.176, 9.876], [3.167, 1.871, 7.305], [7.318, 8.254, 5.972], [9.542, 2.417, 22.434], [8.187, 9.42, 23.895], [2.937, 5.916, 23.904], [8.187, 5.916, 23.896], [9.555, 5.915, 22.427], [6.886, 4.164, 23.534], [9.555, 9.418, 22.426], [9.277, 5.754, 20.169], [4.692, 8.642, 16.376], [6.69, 9.44, 20.033], [1.64, 7.666, 23.534], [6.892, 7.667, 23.526], [3.939, 4.17, 18.377], [8.129, 0.68, 21.944], [5.737, 2.418, 23.962], [8.134, 9.807, 16.534], [7.762, 7.671, 19.884], [2.879, 4.159, 21.953], [1.547, 2.495, 19.825], [1.632, 0.668, 23.541], [1.518, 4.668, 17.916], [6.73, 2.302, 19.563], [6.724, 5.878, 20.188], [9.118, 0.51, 18.182], [10.442, 6.048, 18.433], [0.485, 2.417, 23.964], [5.408, 4.164, 22.15], [5.194, 2.467, 18.23], [2.532, 4.212, 19.882], [4.303, 5.917, 22.432], [0.159, 4.164, 22.151], [5.747, 5.922, 23.954], [4.069, 2.405, 20.22], [9.159, 2.451, 20.27], [2.891, 7.669, 21.95], [5.407, 0.671, 22.15], [4.291, 2.418, 22.441], [1.558, 2.871, 16.152], [2.695, 0.735, 19.785], [6.432, 7.584, 18.31], [5.748, 9.415, 23.956], [9.694, 1.791, 13.368], [5.418, 7.668, 22.138], [1.446, 0.471, 18.118], [6.886, 0.669, 23.533], [7.666, 5.353, 15.277], [4.302, 9.418, 22.434], [0.046, 9.527, 18.69], [2.928, 2.42, 23.922], [5.173, 9.25, 18.44], [8.13, 4.158, 21.945], [7.925, 4.124, 19.863], [0.496, 5.92, 23.958], [4.005, 9.474, 20.229], [2.936, 9.42, 23.906], [6.68, 10.448, 17.719], [0.159, 0.671, 22.151], [2.878, 0.68, 21.955], [5.224, 5.979, 18.712], [2.546, 6.829, 16.001], [1.634, 4.164, 23.54], [8.179, 2.418, 23.913], [1.477, 9.442, 20.148], [0.17, 7.667, 22.141], [3.964, 5.86, 20.351], [8.142, 7.669, 21.94], [7.874, 0.629, 19.803], [2.526, 7.707, 19.918], [7.953, 8.086, 15.507], [0.495, 9.414, 23.957], [1.174, 7.806, 18.075], [9.189, 7.757, 18.488], [4.698, 5.819, 16.639], [8.919, 6.758, 14.626], [6.57, 4.444, 18.17], [2.906, 4.175, 16.491], [9.264, 9.519, 20.33], [3.884, 7.578, 18.518], [0.086, 10.297, 14.14], [4.146, 0.68, 18.206], [4.386, 6.88, 14.269], [10.148, 9.392, 16.58], [8.184, 0.478, 14.976], [10.156, 6.367, 16.285], [1.377, 6.002, 19.996], [4.094, 2.745, 16.417], [0.177, 7.305, 11.685], [0.666, 3.319, 14.105], [0.144, 2.399, 18.074], [7.724, 4.007, 16.58], [8.954, 2.954, 15.479], [9.093, 4.258, 17.996], [2.833, 0.846, 16.108], [1.021, 7.986, 15.986]]}, "structure_after_r2SCAN": {"cell_angstrom": [10.5, 10.5, 29.0], "elements": "O Si O O O O Si O O O Si O O O Si O O Si O Si O Si O O O Si O Si Si O Si Si O O O O Si O O O O O Si O O O O O Si Si Si Si O O O O O O O O Si O O Si Si Si O O Si O Si O Hf O O O Hf Hf Hf O O O Hf Hf O O O Hf Hf O O Hf O O O O Hf O O Hf Hf Hf O O O O O O Hf O Hf O O O O O Hf O Hf Hf O Hf O Hf O O O O O O Hf O Hf O O O O O Hf Hf O O O O O Ta O Ta O O Ca O O O O O O O O Ca Ca Ta O O Ca Ta", "tags": "1010111101100101101110101000101111011100001000010010101001000001011011002222222111221221121211111221122211222111212121212121212122112212121112111111111111111111111111", "positions_angstrom": [[6.899, 2.667, 13.357], [9.276, 6.598, 8.753], [0.98, 10.04, 9.505], [2.996, 5.014, 5.036], [7.678, 3.072, 10.705], [6.319, 2.735, 16.424], [0.574, 6.075, 12.159], [6.851, 0.935, 11.264], [1.563, 6.036, 6.767], [8.611, 6.475, 10.222], [10.206, 10.244, 10.505], [9.256, 2.443, 7.321], [2.486, 1.594, 8.761], [8.122, 7.414, 12.661], [8.118, 1.306, 7.21], [2.045, 6.495, 12.641], [5.08, 2.999, 11.363], [5.619, 5.34, 8.307], [2.863, 0.515, 11.143], [2.498, 0.194, 9.598], [10.105, 5.548, 13.36], [3.418, 9.474, 7.29], [1.836, 1.524, 13.553], [8.483, 7.932, 8.235], [1.651, 9.643, 15.221], [4.455, 5.193, 5.739], [5.246, 6.572, 5.377], [1.819, 4.564, 6.104], [3.929, 7.4, 15.696], [4.248, 5.209, 7.397], [1.668, 1.198, 12.015], [1.338, 3.747, 10.116], [1.154, 2.489, 11.148], [0.641, 4.948, 10.97], [0.328, 7.123, 8.7], [4.226, 5.219, 12.227], [3.344, 5.911, 13.371], [2.944, 4.077, 10.099], [0.644, 3.569, 8.608], [4.739, 2.2, 7.453], [10.146, 8.079, 6.326], [4.772, 8.794, 6.715], [8.966, 7.644, 11.31], [6.522, 4.073, 7.788], [7.016, 1.912, 6.176], [3.622, 9.763, 8.893], [6.17, 6.789, 7.835], [9.412, 1.075, 10.067], [5.922, 2.996, 6.697], [5.887, 7.631, 6.462], [7.875, 1.54, 10.112], [8.675, 8.676, 6.809], [0.458, 10.546, 11.923], [8.685, 10.321, 6.858], [2.734, 4.782, 14.406], [0.257, 4.085, 6.001], [2.465, 3.141, 6.625], [9.014, 9.163, 10.708], [2.119, 8.528, 7.143], [7.323, 1.287, 8.624], [10.026, 3.853, 7.454], [3.101, 0.407, 6.557], [5.366, 3.873, 5.437], [4.346, 4.368, 10.873], [0.922, 7.451, 7.206], [6.551, 2.485, 11.78], [10.224, 8.139, 14.2], [9.201, 5.213, 7.854], [8.197, 2.096, 14.189], [5.294, 5.218, 9.866], [3.167, 1.871, 7.305], [7.318, 8.254, 5.972], [9.146, 2.637, 22.229], [7.791, 9.641, 23.69], [2.541, 6.137, 23.7], [7.791, 6.137, 23.691], [9.159, 6.136, 22.222], [6.49, 4.384, 23.329], [9.159, 9.638, 22.221], [8.894, 5.999, 19.97], [4.414, 8.854, 16.183], [6.325, 9.656, 19.838], [1.244, 7.887, 23.33], [6.496, 7.888, 23.321], [3.619, 4.379, 18.187], [7.733, 0.901, 21.739], [5.341, 2.639, 23.758], [7.806, 9.94, 16.383], [7.419, 7.882, 19.681], [2.483, 4.38, 21.748], [1.187, 2.723, 19.584], [1.236, 0.889, 23.337], [1.223, 4.932, 17.72], [6.375, 2.519, 19.362], [6.352, 6.094, 20.008], [8.775, 0.697, 17.976], [10.095, 6.26, 18.257], [0.089, 2.637, 23.759], [5.012, 4.385, 21.945], [4.852, 2.664, 18.028], [2.175, 4.433, 19.676], [3.907, 6.138, 22.227], [-0.237, 4.385, 21.946], [5.351, 6.142, 23.749], [3.695, 2.62, 20.016], [8.789, 2.661, 20.067], [2.495, 7.889, 21.745], [5.011, 0.891, 21.945], [3.895, 2.639, 22.236], [1.275, 3.105, 15.956], [2.333, 0.956, 19.576], [6.103, 7.799, 18.113], [5.352, 9.636, 23.751], [9.482, 1.942, 13.274], [5.022, 7.889, 21.933], [1.104, 0.679, 17.912], [6.49, 0.89, 23.328], [7.426, 5.482, 15.034], [3.906, 9.639, 22.229], [-0.287, 9.743, 18.497], [2.532, 2.64, 23.718], [4.838, 9.47, 18.259], [7.734, 4.378, 21.74], [7.573, 4.335, 19.664], [0.1, 6.141, 23.753], [3.636, 9.688, 20.023], [2.54, 9.64, 23.701], [6.346, 10.664, 17.521], [-0.237, 0.892, 21.946], [2.482, 0.901, 21.75], [4.892, 6.195, 18.531], [2.286, 7.037, 15.803], [1.238, 4.384, 23.336], [7.783, 2.639, 23.708], [1.116, 9.658, 19.961], [-0.226, 7.888, 21.936], [3.586, 6.081, 20.142], [7.746, 7.89, 21.736], [7.52, 0.84, 19.598], [2.177, 7.921, 19.711], [7.68, 8.226, 15.315], [0.099, 9.635, 23.752], [0.852, 8.012, 17.901], [8.846, 7.979, 18.27], [4.426, 6.026, 16.457], [8.678, 6.91, 14.473], [6.263, 4.678, 17.965], [2.613, 4.399, 16.317], [8.898, 9.73, 20.121], [3.555, 7.791, 18.316], [-0.218, 10.446, 14.056], [3.807, 0.889, 18.008], [4.19, 7.075, 14.102], [9.834, 9.577, 16.383], [7.929, 0.622, 14.839], [9.871, 6.551, 16.115], [1.0, 6.22, 19.823], [3.804, 2.966, 16.223], [0.046, 7.458, 11.558], [0.49, 3.469, 13.864], [-0.201, 2.595, 17.813], [7.419, 4.192, 16.4], [8.723, 3.088, 15.415], [8.781, 4.472, 17.824], [2.597, 1.047, 15.854], [0.75, 8.176, 15.831]]}, "run_times": ["melt and quench of 2 cells with the learned potential PET-MAD, 64 runs (166 atoms): 2,098 to 5,606 s each on 4 vCPUs (AMD EPYC, Intel Xeon).", "r²SCAN relaxation, 128 runs (166 atoms): 123 to 838 s each on 16 vCPUs (AMD EPYC, Intel Xeon).", "HSE06 single point, 4 runs (166 atoms): 647 to 908 s each on 16 vCPUs (AMD EPYC, Intel Xeon)."]}